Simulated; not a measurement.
{"formula": "C6H9N3OS", "space_group": "P2_1/c", "property": "band gap", "method": {"name": "HSE06, without phonons or spin–orbit coupling, but for the values that name the coupling", "program": "dft", "known_error": "In our tests on crystals of molecules or rare-gas atoms, HSE06's gap was 2 to 4.6 eV narrower than our G₀W₀'s and 3.8 narrower than one measured band gap, though 0.3 above one edge of absorption."}, "structure": {"cell": {"a": 6.333, "b": 9.349, "c": 13.782, "beta": 112.24}, "sites": [["C", "4e", 0.0488, 0.1931, 0.2634], ["C", "4e", 0.2024, 0.6476, 0.0292], ["C", "4e", 0.279, 0.123, 0.0201], ["C", "4e", 0.3096, 0.241, 0.676], ["C", "4e", 0.3831, 0.2336, 0.0908], ["C", "4e", 0.4447, 0.6864, 0.9287], ["H", "4e", -0.001, 0.1963, 0.768], ["H", "4e", 0.0993, 0.6229, 0.2574], ["H", "4e", 0.0843, 0.5979, 0.958], ["H", "4e", 0.0665, 0.1021, 0.1273], ["H", "4e", 0.1721, 0.1616, 0.3403], ["H", "4e", 0.1129, 0.7276, 0.0567], ["H", "4e", 0.2709, 0.5664, 0.0902], ["H", "4e", 0.3994, 0.569, 0.8102], ["H", "4e", 0.4632, 0.6998, 0.5565], ["O", "4e", 0.3396, 0.578, 0.8708], ["N", "4e", 0.1438, 0.1769, 0.1833], ["N", "4e", 0.1883, 0.0328, 0.9609], ["N", "4e", 0.3827, 0.7189, 0.0075], ["S", "4e", 0.4235, 0.1076, 0.7661]], "relaxed_in": "r²SCAN+rVV10", "starting_structure": "a measured one from the Crystallography Open Database"}, "values": {"band_gap_eV": 4.24, "gap_type": "direct", "valence_top_at": "Γ", "conduction_bottom_at": "Γ", "least_direct_gap_eV": 4.24, "band_gap_with_spin_orbit_eV": 4.24}, "ground_state": {"method": "r²SCAN+rVV10", "program": "dft", "energy_above_hull_meV_per_atom": 190, "band_gap_eV": 3.46, "magnetic_order": "none"}, "notes_on_the_results": {"notes": ["Spin–orbit coupling doesn't change the gap in r²SCAN on this structure, and so is taken not to change HSE06's.", "The remaining notes are on the crystal's structure and ground state.", "Its volume ends 6% smaller than in the measured structure from which it began. The calculation leaves out thermal and zero-point expansion."]}, "run_times": {"this_property": ["HSE06 single point with band energies (80 atoms, 12 k-points, bands at 6 k-points): 48 s on 32 vCPUs (Intel Xeon).", "r²SCAN single point, 2 runs (80 atoms): 11 s (16 k-points) and 40 s (60 k-points) on 16 vCPUs (Intel Xeon).", "r²SCAN single point with band energies, 2 runs (80 atoms, 16 k-points): 18 s (bands at 5 k-points) and 52 s (bands at 62 k-points) on 16 vCPUs (Intel Xeon).", "r²SCAN+SOC single point with band energies (80 atoms, 16 k-points, with a search for the band edges over many further k-points): 17 s on 16 vCPUs (AMD EPYC).", "Together these used 62 vCPU-minutes.", "Of these, the runs added for a study of the band edges with spin–orbit coupling (methods run: r²SCAN, r²SCAN+SOC) used 37 vCPU-minutes.", "A calculation may also rest on runs that weren't added for it."]}}